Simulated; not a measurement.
{"subject": "A step of wet etching: the Ge–Si bond of Ge(OH)₃–SiH₃, attacked in water by water, with 3 further water molecules", "context": "The cluster is a free molecule that stands for one site of SiGe, with no lattice to hold it. The etchant is met in rinses and every aqueous bath. Clusters and etchants are crossed systematically, so this needn't be a workable etch, and one step's rate isn't a film's etch rate.", "cluster_smiles": "[OH][Ge:1]([OH])([OH])[SiH3:2]", "etchant_smiles": "[OH2:3]", "numbered_atoms": "1 is the centre, 2 leaves it, and 3 or an atom like it attacks. Protons on N, O, S and halogens are free to move, so the names are of the starting forms.", "total_charge": 0, "method": {"search": "A learned potential (OrbMol-v2), with a correction for the solvent that we fitted to DFT, searched at random for the complexes, intermediates and saddles, with protons passing directly or by way of the other molecules. It kept only paths on which the named etchant breaks the named bond, though a water may bind the centre too, and which leave the cluster's other bonds whole. So an attack by another of the molecules, on another bond or on a capping group may be faster. Most of that search ran on a quicker network that we taught to copy the potential, which then refined the lowest. All structures are closed shells, so no path by way of radicals, or of the solid's own electrons and holes, was searched.", "structures_and_vibrations": "B3LYP-D4 in PySCF, in a C-PCM continuum of water with SMD's radii (but at least 2 Å for metals), then converged the lowest candidates, followed each saddle downhill to both its ends by relaxations in short steps, and gave the vibrations, by differences of its forces. Its basis is def2-SVP on H to F, and def2-TZVP on heavier atoms without the main groups' f functions, with diffuse functions on N, chalcogens and halogens. Every structure, vibration and energy here is from DFT or beyond. ", "energies": "Final energies are single points by PySCF, in the def2-TZVPD basis with density fitting, in SMD's continuum of water at 25 °C, with SMD18's radii for Br and I and at least 2 Å for each metal. Elements past Kr have def2's scalar-relativistic core potentials, and there is no other relativity, no spin–orbit coupling and no counterpoise correction. The second continuum is C-PCM, with 1.2 times the van der Waals radii (1.32 Å for H, and at least 2.4 Å for metals) and no surface tensions. The values in a vacuum are on the same structures. There most ions with two or more negative charges don't bind their last electrons, which only the basis holds in. CCSD(T) is a composite estimate of its basis limit in a vacuum, with ωB97M-V's solvation energy added: Hartree–Fock in quadruple zeta, MP2's correlation extrapolated from triple and quadruple zeta (both by PySCF), and Psi4's DLPNO-CCSD(T) less its local MP2 in triple zeta, with its normal cut-offs, but for a tight one on pairs and looser ones on triples. The bases are jun-cc-pV(n+d)Z for H, B to F and Al to Cl, cc-pwCVnZ for the d block, and aug-cc-pwCVnZ less its highest diffuse shell for the heavier p block, with core potentials from Cu on. The d block's outer cores and the heavier p block's d shells are correlated, and other cores are frozen. On 14 small reactions of ours, the local approximation was 0.014 eV (0.6% of their mean size) from canonical CCSD(T) on average, and at most 0.04 eV (3%), and bound every complex a little too weakly.", "charges_and_bond_orders": "Charges, Wiberg's bond orders (both in intrinsic atomic orbitals) and frontier levels are ωB97M-V's in SMD. Atoms are numbered by their lines in that point's own structure, and angles are in degrees.", "free_energies": "A free energy adds to each method's energy the zero-point and thermal terms of a rigid rotor and harmonic oscillator, with Grimme's free-rotor entropy for soft modes, at 1 mol/L. Each state is the lowest arrangement that was found for it, with no symmetry number or entropy of conformers, so values are for one bond. Changes of conformer and of hydrogen bonds, the moves of protons away from an intermediate's centre or within the reactants' and products' complexes, and a metal's uptake of water are all taken to be fast.", "barriers_and_rates": "The barrier is the largest rise in free energy along the path, from the separate reactants, their complex, or any intermediate that is reached before that rise's top. B3LYP-D4, with estimated thermal terms, judges which minima off the path are so reached. But where such a minimum seemed deep enough to raise the barrier, and its way in lay within about 30 kJ/mol of that top, ωB97M-V at 25 °C settles it for all methods. Every method's barrier is along the path that is lowest by ωB97M-V, which needn't be its own lowest. Rates are Eyring's, with no tunnelling or recrossing. The continuum is that of pure water at 25 °C at every temperature, which is a rough stand-in for a hot or concentrated bath, and its own entropy is counted in the energy. Bringing molecules together costs a gas's entropy here, so a barrier from the separate reactants probably grows too fast with temperature, by roughly 15 kJ/mol in 100 K, and these rates give no reliable activation energy."}, "known_errors": "These calculations missed their check against measurements, in every method. On 31 measured rates of molecules in water, ωB97M-V's barriers are 13 kJ/mol (17%) off on average, which is over a hundredfold in rate. It orders 49 of 53 clearly different pairs of molecules' rates rightly, but its differences are about as far off as the measured ones are large. Against 19 etch rates of Si, Ge and their compounds, each taken as one site's barrier, it's 27 kJ/mol (30%) off, and orders only 16 of 21 clear pairs rightly, so it doesn't predict selectivities. Its 22 activation energies are 30 kJ/mol (51%) too low on average. No molecule tested an oxidation, fluoride's attack on Si, or any bond of Si or Ge but Si–O, and nothing tested HfO₂, ZrO₂, a low-k film or any III–V compound but AlN. For bonds of Ge, ωB97M-V rightly makes SiGe slower than Si in TMAH, but with a barrier 40 kJ/mol (46%) too high. That of Ge in H₂O₂ is 57 (83%) too high, which wrongly makes it slower than Si there, though it really etches far faster. In our own tests, three new searches in place of the one, with an earlier and less thorough way of following them up, moved 102 barriers by 4 kJ/mol (6%) on average, 13 of them by over 10, and by at most 26. Converging and vibrating the structures again in a triple-zeta basis on every atom moved 21 smaller cases' barriers by 1.2 kJ/mol (1.4%) on average, and by at most 4. The forces leave out the grid's response. Adding it, on a finer grid, moved 34 structures' free energies by 0.3 kJ/mol on average (0.4% of a typical barrier), and by at most 3.", "separate_reactants": {"about": "The zero of every level is the cluster alone at 1 mol/L, and the etchant together with its waters at 13.8 mol/L, which is pure water's 55.3 shared among such clusters, each in the continuum.", "cluster": {"centre": "Ge2", "centre's_charge": 1.35, "centre's_neighbours": [{"atoms": "Ge2–Si5", "group": "SiH₃, which leaves", "length_ang": 2.4, "bond_order": 0.9, "charge": 0.41}, {"atoms": "Ge2–O1", "group": "OH", "length_ang": 1.802, "bond_order": 0.75, "charge": -0.89, "hydrogen_bonds_accepted": 0, "angle_from_the_leaving_atom": 115}, {"atoms": "Ge2–O3", "group": "OH", "length_ang": 1.795, "bond_order": 0.76, "charge": -0.88, "hydrogen_bonds_accepted": 0, "angle_from_the_leaving_atom": 117}, {"atoms": "Ge2–O4", "group": "OH", "length_ang": 1.808, "bond_order": 0.73, "charge": -0.89, "hydrogen_bonds_accepted": 0, "angle_from_the_leaving_atom": 114}], "highest_filled_eV": -10.209, "lowest_empty_eV": 0.716}, "etchant_with_its_waters": {"molecules": "4 H₂O", "highest_filled_eV": -11.552}}, "mechanism": "associative: the centre takes a new group, and the bond breaks afterwards", "lowest_path_found": [{"point": "the reactants' complex", "molecules": "GeSiH₆O₃ + 4 H₂O", "free_energy_at_25_C_kJ_per_mol": {"ωB97M-V": 13.2, "PBE0-D3(BJ)": 9.0, "r²SCAN-D4": 7.9, "LC-ωPBE-D3(BJ)": 13.3, "ωB97M-V in C-PCM": 9.7}, "energy_without_thermal_terms_by_ωB97M-V_kJ_per_mol": -36.5, "centre": "Ge2", "centre's_charge": 1.32, "centre's_neighbours": [{"atoms": "Ge2–Si5", "group": "SiH₃, which leaves", "length_ang": 2.394, "bond_order": 0.91, "charge": 0.43}, {"atoms": "Ge2–O1", "group": "OH", "length_ang": 1.801, "bond_order": 0.76, "charge": -0.88, "hydrogen_bonds_accepted": 0, "angle_from_the_leaving_atom": 118}, {"atoms": "Ge2–O3", "group": "OH", "length_ang": 1.801, "bond_order": 0.75, "charge": -0.86, "hydrogen_bonds_accepted": 1, "angle_from_the_leaving_atom": 115}, {"atoms": "Ge2–O4", "group": "OH", "length_ang": 1.805, "bond_order": 0.75, "charge": -0.87, "hydrogen_bonds_accepted": 1, "angle_from_the_leaving_atom": 109}]}, {"point": "saddle 1", "what": "Between the two ends of its descents, Ge2–O6 forms, H16 moves from O6 to O7 and H19 moves from O7 to O8.", "unstable_mode_per_cm": "746i", "that_mode_mostly_changes": ["O8–H19", "O7–H19"], "free_energy_at_25_C_kJ_per_mol": {"ωB97M-V": 83.7, "PBE0-D3(BJ)": 74.7, "r²SCAN-D4": 61.2, "LC-ωPBE-D3(BJ)": 83.5, "ωB97M-V in C-PCM": 82.3}, "energy_without_thermal_terms_by_ωB97M-V_kJ_per_mol": 33.1, "note": "By ωB97M-V, with the thermal terms, it lies under a neighbouring minimum, and so is no barrier from that side.", "centre": "Ge2", "centre's_charge": 1.31, "centre's_neighbours": [{"atoms": "Ge2–Si5", "group": "SiH₃, which leaves", "length_ang": 2.4, "bond_order": 0.9, "charge": 0.38}, {"atoms": "Ge2–O1", "group": "OH", "length_ang": 1.847, "bond_order": 0.67, "charge": -0.85, "hydrogen_bonds_accepted": 1, "angle_from_the_leaving_atom": 122}, {"atoms": "Ge2–O3", "group": "OH", "length_ang": 1.927, "bond_order": 0.56, "charge": -0.96, "hydrogen_bonds_accepted": 0, "angle_from_the_leaving_atom": 98}, {"atoms": "Ge2–O4", "group": "OH", "length_ang": 1.844, "bond_order": 0.67, "charge": -0.84, "hydrogen_bonds_accepted": 1, "angle_from_the_leaving_atom": 123}, {"atoms": "Ge2–O6", "group": "OH", "length_ang": 1.99, "bond_order": 0.47, "charge": -0.85, "hydrogen_bonds_accepted": 1, "angle_from_the_leaving_atom": 90}], "other_changing_bonds": [{"atoms": "O6–H16", "length_ang": 1.424, "bond_order": 0.26}, {"atoms": "O7–H16", "length_ang": 1.066, "bond_order": 0.59}, {"atoms": "O7–H19", "length_ang": 1.204, "bond_order": 0.43}, {"atoms": "O8–H19", "length_ang": 1.216, "bond_order": 0.41}]}, {"point": "intermediate 1", "what": "an adduct", "molecules": "GeSiH₇O₄⁻ + H₃O⁺ + 2 H₂O", "free_energy_at_25_C_kJ_per_mol": {"ωB97M-V": 85.7, "PBE0-D3(BJ)": 80.0, "r²SCAN-D4": 68.1, "LC-ωPBE-D3(BJ)": 88.2, "ωB97M-V in C-PCM": 85.7}, "energy_without_thermal_terms_by_ωB97M-V_kJ_per_mol": 26.2, "centre": "Ge2", "centre's_charge": 1.31, "centre's_neighbours": [{"atoms": "Ge2–Si5", "group": "SiH₃, which leaves", "length_ang": 2.398, "bond_order": 0.9, "charge": 0.39}, {"atoms": "Ge2–O1", "group": "OH", "length_ang": 1.957, "bond_order": 0.5, "charge": -0.89, "hydrogen_bonds_accepted": 1, "angle_from_the_leaving_atom": 92}, {"atoms": "Ge2–O3", "group": "OH", "length_ang": 1.852, "bond_order": 0.66, "charge": -0.85, "hydrogen_bonds_accepted": 1, "angle_from_the_leaving_atom": 124}, {"atoms": "Ge2–O4", "group": "OH", "length_ang": 1.864, "bond_order": 0.63, "charge": -0.82, "hydrogen_bonds_accepted": 1, "angle_from_the_leaving_atom": 122}, {"atoms": "Ge2–O6", "group": "OH", "length_ang": 1.925, "bond_order": 0.58, "charge": -0.95, "hydrogen_bonds_accepted": 0, "angle_from_the_leaving_atom": 93}]}, {"point": "saddle 2", "what": "Between the two ends of its descents, Ge2–Si5 breaks.", "unstable_mode_per_cm": "77i", "that_mode_mostly_changes": ["Ge2–Si5"], "free_energy_at_25_C_kJ_per_mol": {"ωB97M-V": 171.9, "PBE0-D3(BJ)": 162.8, "r²SCAN-D4": 159.8, "LC-ωPBE-D3(BJ)": 181.9, "ωB97M-V in C-PCM": 181.2}, "energy_without_thermal_terms_by_ωB97M-V_kJ_per_mol": 125.5, "centre": "Ge2", "centre's_charge": 1.76, "centre's_neighbours": [{"atoms": "Ge2–Si5", "group": "SiH₃, which leaves", "length_ang": 3.585, "bond_order": 0.08, "charge": -0.29}, {"atoms": "Ge2–O1", "group": "OH", "length_ang": 1.8, "bond_order": 0.71, "charge": -0.82, "hydrogen_bonds_accepted": 1, "angle_from_the_leaving_atom": 73}, {"atoms": "Ge2–O3", "group": "OH", "length_ang": 1.768, "bond_order": 0.81, "charge": -0.87, "hydrogen_bonds_accepted": 0, "angle_from_the_leaving_atom": 67}, {"atoms": "Ge2–O4", "group": "OH", "length_ang": 1.788, "bond_order": 0.74, "charge": -0.83, "hydrogen_bonds_accepted": 1, "angle_from_the_leaving_atom": 85}, {"atoms": "Ge2–O9", "group": "OH", "length_ang": 1.779, "bond_order": 0.77, "charge": -0.83, "hydrogen_bonds_accepted": 1, "angle_from_the_leaving_atom": 173}], "other_imaginary_modes_counted_as_real_per_cm": ["3i"]}, {"point": "intermediate 2", "what": "an intermediate with the bond broken and a new group on the centre", "molecules": "GeH₄O₄ + SiH₃⁻ + H₃O⁺ + 2 H₂O", "free_energy_at_25_C_kJ_per_mol": {"ωB97M-V": 168.0, "PBE0-D3(BJ)": 156.0, "r²SCAN-D4": 152.9, "LC-ωPBE-D3(BJ)": 175.2, "ωB97M-V in C-PCM": 182.3}, "energy_without_thermal_terms_by_ωB97M-V_kJ_per_mol": 119.7, "centre": "Ge2", "centre's_charge": 1.79, "centre's_neighbours": [{"atoms": "Ge2–Si5", "group": "SiH₃, which leaves", "length_ang": 4.375, "bond_order": 0, "charge": -0.25}, {"atoms": "Ge2–O1", "group": "OH", "length_ang": 1.765, "bond_order": 0.8, "charge": -0.88, "hydrogen_bonds_accepted": 0, "angle_from_the_leaving_atom": 74}, {"atoms": "Ge2–O3", "group": "OH", "length_ang": 1.763, "bond_order": 0.81, "charge": -0.88, "hydrogen_bonds_accepted": 0, "angle_from_the_leaving_atom": 44}, {"atoms": "Ge2–O4", "group": "OH", "length_ang": 1.77, "bond_order": 0.8, "charge": -0.86, "hydrogen_bonds_accepted": 0, "angle_from_the_leaving_atom": 139}, {"atoms": "Ge2–O6", "group": "OH", "length_ang": 1.807, "bond_order": 0.69, "charge": -0.83, "hydrogen_bonds_accepted": 1, "angle_from_the_leaving_atom": 108}]}, {"point": "saddle 3", "what": "Between the two ends of its descents, H20 moves from O8 to Si5 and H22 moves from O9 to O8.", "unstable_mode_per_cm": "404i", "that_mode_mostly_changes": ["O9–H22", "O8–H22"], "free_energy_at_25_C_kJ_per_mol": {"ωB97M-V": 165.6, "PBE0-D3(BJ)": 151.9, "r²SCAN-D4": 146.8, "LC-ωPBE-D3(BJ)": 170.0, "ωB97M-V in C-PCM": 177.0}, "energy_without_thermal_terms_by_ωB97M-V_kJ_per_mol": 125.1, "note": "By ωB97M-V, with the thermal terms, it lies under a neighbouring minimum, and so is no barrier from that side.", "centre": "Ge2", "centre's_charge": 1.79, "centre's_neighbours": [{"atoms": "Ge2–Si5", "group": "SiH₃, which leaves", "length_ang": 4.501, "bond_order": 0, "charge": -0.2}, {"atoms": "Ge2–O1", "group": "OH", "length_ang": 1.763, "bond_order": 0.8, "charge": -0.89, "hydrogen_bonds_accepted": 0, "angle_from_the_leaving_atom": 75}, {"atoms": "Ge2–O3", "group": "OH", "length_ang": 1.797, "bond_order": 0.71, "charge": -0.84, "hydrogen_bonds_accepted": 1, "angle_from_the_leaving_atom": 109}, {"atoms": "Ge2–O4", "group": "OH", "length_ang": 1.769, "bond_order": 0.79, "charge": -0.87, "hydrogen_bonds_accepted": 0, "angle_from_the_leaving_atom": 44}, {"atoms": "Ge2–O6", "group": "OH", "length_ang": 1.771, "bond_order": 0.79, "charge": -0.87, "hydrogen_bonds_accepted": 0, "angle_from_the_leaving_atom": 136}], "other_changing_bonds": [{"atoms": "Si5–H20", "length_ang": 2.167, "bond_order": 0.26}, {"atoms": "O8–H20", "length_ang": 1.053, "bond_order": 0.62}, {"atoms": "O8–H22", "length_ang": 1.155, "bond_order": 0.48}, {"atoms": "O9–H22", "length_ang": 1.275, "bond_order": 0.36}]}, {"point": "the products' complex", "molecules": "GeH₄O₄ + SiH₄ + 3 H₂O", "free_energy_at_25_C_kJ_per_mol": {"ωB97M-V": -5.6, "PBE0-D3(BJ)": 5.2, "r²SCAN-D4": -4.9, "LC-ωPBE-D3(BJ)": -0.8, "ωB97M-V in C-PCM": -5.2}, "energy_without_thermal_terms_by_ωB97M-V_kJ_per_mol": -44.9, "centre": "Ge2", "centre's_charge": 1.78, "centre's_neighbours": [{"atoms": "Ge2–Si5", "group": "SiH₄, which leaves", "length_ang": 4.457, "bond_order": 0, "charge": 0.57}, {"atoms": "Ge2–O1", "group": "OH", "length_ang": 1.763, "bond_order": 0.81, "charge": -0.89, "hydrogen_bonds_accepted": 0}, {"atoms": "Ge2–O3", "group": "OH", "length_ang": 1.773, "bond_order": 0.79, "charge": -0.87, "hydrogen_bonds_accepted": 0}, {"atoms": "Ge2–O4", "group": "OH", "length_ang": 1.767, "bond_order": 0.8, "charge": -0.89, "hydrogen_bonds_accepted": 0}, {"atoms": "Ge2–O6", "group": "OH", "length_ang": 1.795, "bond_order": 0.71, "charge": -0.84, "hydrogen_bonds_accepted": 1}], "imaginary_modes_counted_as_real_per_cm": ["22i"]}], "barrier": {"at_25_C_kJ_per_mol": {"ωB97M-V": 171.9, "PBE0-D3(BJ)": 162.8, "r²SCAN-D4": 159.8, "LC-ωPBE-D3(BJ)": 181.9, "ωB97M-V in C-PCM": 182.3}, "range_over_the_methods_kJ_per_mol": 22.5, "that_range_as_percent_of_ωB97M-V's_barrier": 13, "by_ωB97M-V_it_runs": "from the separate reactants to saddle 2", "its_parts_by_ωB97M-V_kJ_per_mol": {"energy_in_a_vacuum": 140.4, "the_continuum": -14.9, "zero_point_energy": 2.0, "thermal_enthalpy": -3.3, "minus_T_times_entropy": 47.7}, "the_same_rise_by_the_structures'_B3LYP-D4_kJ_per_mol": 184.4}, "rates": [{"celsius": 25, "barrier_by_ωB97M-V_kJ_per_mol": 171.9, "log10_of_the_rate_per_second_in_pure_water": {"ωB97M-V": -17.3, "PBE0-D3(BJ)": -15.7, "r²SCAN-D4": -15.2, "LC-ωPBE-D3(BJ)": -19.1, "ωB97M-V in C-PCM": -19.1}}, {"celsius": 80, "barrier_by_ωB97M-V_kJ_per_mol": 181.2, "log10_of_the_rate_per_second_in_pure_water": {"ωB97M-V": -13.9, "PBE0-D3(BJ)": -12.6, "r²SCAN-D4": -12.1, "LC-ωPBE-D3(BJ)": -15.4, "ωB97M-V in C-PCM": -15.5}}, {"celsius": 160, "barrier_by_ωB97M-V_kJ_per_mol": 195.0, "log10_of_the_rate_per_second_in_pure_water": {"ωB97M-V": -10.6, "PBE0-D3(BJ)": -9.5, "r²SCAN-D4": -9.1, "LC-ωPBE-D3(BJ)": -11.8, "ωB97M-V in C-PCM": -11.8}}], "another_path": {"mechanism": "direct: no adduct of the new group was found to lie on the path", "points": ["the reactants' complex", {"point": "saddle 4", "what": "Between the two ends of its descents, Ge2–O9 forms, Ge2–Si5 breaks and H22 moves from O9 to O6.", "unstable_mode_per_cm": "69i", "that_mode_mostly_changes": ["Ge2–Si5"], "free_energy_at_25_C_kJ_per_mol": {"ωB97M-V": 174.4, "PBE0-D3(BJ)": 165.3, "r²SCAN-D4": 161.6, "LC-ωPBE-D3(BJ)": 184.4, "ωB97M-V in C-PCM": 182.5}, "energy_without_thermal_terms_by_ωB97M-V_kJ_per_mol": 124.6, "centre": "Ge2", "centre's_charge": 1.76, "centre's_neighbours": [{"atoms": "Ge2–Si5", "group": "SiH₃, which leaves", "length_ang": 3.599, "bond_order": 0.08, "charge": -0.28}, {"atoms": "Ge2–O1", "group": "OH", "length_ang": 1.791, "bond_order": 0.73, "charge": -0.83, "hydrogen_bonds_accepted": 1, "angle_from_the_leaving_atom": 73}, {"atoms": "Ge2–O3", "group": "OH", "length_ang": 1.776, "bond_order": 0.79, "charge": -0.86, "hydrogen_bonds_accepted": 0, "angle_from_the_leaving_atom": 89}, {"atoms": "Ge2–O4", "group": "OH", "length_ang": 1.779, "bond_order": 0.76, "charge": -0.84, "hydrogen_bonds_accepted": 1, "angle_from_the_leaving_atom": 66}, {"atoms": "Ge2–O9", "group": "OH", "length_ang": 1.788, "bond_order": 0.74, "charge": -0.82, "hydrogen_bonds_accepted": 1, "angle_from_the_leaving_atom": 165}]}, "intermediate 2", "saddle 3", "the products' complex"], "barrier_at_25_C_kJ_per_mol": {"ωB97M-V": 174.4, "PBE0-D3(BJ)": 165.3, "r²SCAN-D4": 161.6, "LC-ωPBE-D3(BJ)": 184.4, "ωB97M-V in C-PCM": 182.5}}, "net_reaction": {"about": "That bond's reaction with the neutral reagent, between separate molecules in the continuum with no explicit water, each at 1 mol/L but for water, which is pure. Against eight measured equilibria, ωB97M-V's net reactions are 28 kJ/mol (109%) too favourable for the four in which HF replaces a borate's OH, and 6 (47%) off on average for the rest.", "smiles": "O + [OH][Ge]([OH])([OH])[SiH3] >> [OH][Ge]([OH])([OH])[OH] + [SiH4]", "free_energy_at_25_C_kJ_per_mol": {"ωB97M-V": -31.9, "PBE0-D3(BJ)": -18.5, "r²SCAN-D4": -29.5, "LC-ωPBE-D3(BJ)": -26.4, "CCSD(T)": -27.9, "ωB97M-V in C-PCM": -35.8}, "energy_without_thermal_terms_by_ωB97M-V_kJ_per_mol": -16.1}, "other_saddles_or_held_points": {"about": "These are the structures' own B3LYP-D4 energies, with no thermal terms, above the reactants' complex. None is on the paths above.", "list": [{"between": ["intermediate 1", "an adduct"], "is_a_saddle": true, "energy_kJ_per_mol": 72.1, "changing_bonds_ang": ["O–H 1.16", "O–H 1.26"]}, {"between": ["the reactants' complex", "an adduct"], "is_a_saddle": true, "energy_kJ_per_mol": 95.8, "changing_bonds_ang": ["O–H 1.40", "Ge–O 2.65", "O–H 1.19", "O–H 1.25", "O–H 1.09"]}, {"between": ["the reactants' complex", "the products' complex"], "is_a_saddle": true, "energy_kJ_per_mol": 197.2, "changing_bonds_ang": ["Ge–Si 3.37", "Si–H 2.48"]}]}, "starts_in_the_search": 8318, "series": ["Ge–SiH₃, with OH or SiH₃ on the centre, in which what changes is the number of SiH₃ groups on the centre", "Ge–SiH₃, with H or OH on the centre, in which what changes is the number of OH groups on the centre", "Ge–SiH₃, with OH or F on the centre, in which what changes is the number of F groups on the centre", "M(OH)₃–M′H₃, in which what changes is the elements M and M′", "Ge(OH)₃–SiH₃ with each etchant"], "structures_ang": {"the separate cluster": ["O -1.385 -1.308 1.090", "Ge -0.523 0.125 0.419", "O -1.978 1.059 -0.066", "O 0.119 1.086 1.810", "Si 1.091 -0.348 -1.293", "H -0.780 -2.038 1.298", "H -1.753 1.912 -0.469", "H 1.022 0.824 2.055", "H 0.416 -1.147 -2.342", "H 2.199 -1.111 -0.672", "H 1.572 0.945 -1.831"], "the reactants' complex": ["O 2.263 -1.148 0.857", "Ge 0.705 -0.251 0.963", "O 1.078 1.018 -0.259", "O -0.606 -1.304 0.304", "Si 0.030 0.564 3.110", "O -1.161 2.532 -0.543", "O 0.083 -2.272 -2.143", "O 1.533 -0.032 -2.742", "O -2.767 0.339 -0.182", "H 0.669 -3.042 -2.080", "H 0.309 1.640 -0.367", "H -0.360 -1.702 -0.576", "H 1.082 1.485 3.598", "H -1.257 1.275 2.933", "H -0.125 -0.594 4.021", "H -1.812 1.797 -0.414", "H -1.312 3.138 0.198", "H 0.668 -1.525 -2.432", "H 2.312 -1.883 1.489", "H 2.487 -0.161 -2.852", "H 1.431 0.390 -1.851", "H -2.047 -0.323 -0.033", "H -3.204 0.059 -1.001"], "saddle 1": ["O 1.501 -0.138 -0.939", "Ge 0.665 0.857 0.373", "O 2.168 0.672 1.566", "O -0.296 -0.136 1.593", "Si 0.585 3.255 0.300", "O -0.990 0.754 -0.727", "O -2.600 -1.139 -0.806", "O -1.175 -2.431 0.644", "O 0.810 -2.769 -1.087", "H 2.438 -0.226 -0.698", "H 2.874 1.296 1.343", "H 0.246 -0.235 2.392", "H 0.282 3.713 -1.080", "H 1.867 3.860 0.746", "H -0.502 3.708 1.206", "H -1.956 -0.289 -0.802", "H -0.823 1.084 -1.622", "H -3.428 -0.881 -0.370", "H -1.973 -1.864 -0.076", "H -0.798 -1.627 1.120", "H -0.441 -2.693 0.010", "H 1.055 -1.806 -1.103", "H 0.491 -2.966 -1.981"], "intermediate 1": ["O -1.089 0.896 0.398", "Ge -0.694 -0.812 -0.473", "O 0.113 0.151 -1.833", "O 0.416 -1.092 0.997", "Si -3.007 -1.444 -0.459", "O -0.127 -2.481 -1.245", "O 2.147 0.720 1.359", "O 2.364 1.436 -1.092", "O 0.318 2.352 2.050", "H -1.596 1.463 -0.201", "H 0.350 -0.458 -2.551", "H 0.788 -1.987 0.952", "H -3.817 -0.324 -1.005", "H -3.281 -2.671 -1.249", "H -3.417 -1.677 0.951", "H 1.548 0.970 -1.430", "H 0.834 -2.526 -1.372", "H 1.497 -0.084 1.238", "H 1.524 1.444 1.744", "H 3.108 1.046 -1.576", "H 2.341 1.024 0.396", "H -0.017 2.231 2.952", "H -0.302 1.824 1.449"], "saddle 2": ["O -0.617 -0.867 -0.804", "Ge -0.459 0.925 -0.855", "O -0.285 1.604 -2.478", "O 0.760 1.471 0.333", "Si 2.335 -0.439 -2.639", "O -2.843 0.058 2.056", "O -0.925 -1.582 1.710", "O 1.040 -0.185 2.527", "O -1.968 1.518 -0.122", "H 0.132 -1.292 -1.269", "H 0.559 1.170 -2.810", "H 1.626 1.615 -0.087", "H 2.805 -0.921 -4.002", "H 1.920 -1.806 -2.086", "H 3.687 -0.355 -1.950", "H -2.774 0.574 2.875", "H -1.731 -0.971 1.935", "H -0.809 -1.465 0.714", "H -0.101 -1.099 2.110", "H 1.046 0.450 1.771", "H 1.900 -0.633 2.500", "H -2.593 0.678 1.328", "H -2.704 1.552 -0.757"], "intermediate 2": ["O -0.481 2.147 -0.894", "Ge -0.972 1.745 0.753", "O -1.784 0.194 0.958", "O -2.028 3.088 1.213", "Si -1.201 -1.985 -1.521", "O 0.467 1.662 1.844", "O 1.514 0.336 -1.617", "O 0.665 -2.258 1.265", "O 2.049 -0.172 0.883", "H 0.244 1.557 -1.213", "H -1.502 -0.507 0.294", "H -2.456 2.949 2.075", "H -0.088 -1.654 -2.522", "H -2.361 -1.461 -2.350", "H -1.328 -3.459 -1.867", "H 0.193 -2.218 2.114", "H 0.901 2.525 1.962", "H 1.938 0.000 -0.111", "H 2.217 0.546 -2.253", "H -0.043 -2.137 0.570", "H 1.018 -0.419 -1.998", "H 1.515 -1.047 1.081", "H 1.523 0.570 1.333"], "saddle 3": ["O -0.479 2.160 -0.750", "Ge -0.973 1.708 0.880", "O 0.528 1.720 1.868", "O -1.839 0.171 1.012", "Si -1.118 -2.136 -1.458", "O -2.161 2.869 1.495", "O 1.395 0.430 -1.786", "O 0.794 -2.105 1.118", "O 2.164 -0.134 0.746", "H 0.208 1.559 -1.134", "H 0.364 1.497 2.800", "H -1.465 -0.537 0.431", "H -2.479 -1.620 -1.882", "H -1.243 -3.572 -1.925", "H -0.303 -1.592 -2.629", "H 0.303 -2.000 1.953", "H -1.798 3.766 1.584", "H 2.016 0.071 -0.215", "H 1.975 0.731 -2.504", "H 0.072 -2.078 0.351", "H 0.894 -0.329 -2.147", "H 1.458 -1.172 0.967", "H 1.687 0.593 1.225"], "the products' complex": ["O 1.292 0.151 -1.558", "Ge 0.896 1.614 -0.657", "O 1.328 2.916 -1.780", "O 1.784 1.814 0.858", "Si -1.755 -1.720 -1.968", "O -0.841 1.698 -0.210", "O 1.060 -0.352 2.367", "O 1.696 -1.881 0.177", "O -1.564 0.157 1.972", "H 1.421 -0.632 -0.955", "H 1.032 3.788 -1.474", "H 1.594 1.072 1.488", "H -2.053 -0.294 -2.245", "H -1.328 -1.877 -0.558", "H -2.981 -2.526 -2.201", "H 1.026 -2.575 0.079", "H -1.430 1.532 -0.966", "H -1.986 0.734 2.626", "H 0.076 -0.215 2.370", "H -0.681 -2.192 -2.874", "H 1.322 -0.516 3.285", "H 1.476 -1.432 1.029", "H -1.385 0.737 1.194"], "saddle 4": ["O -0.743 -0.731 -1.182", "Ge -0.497 0.983 -0.725", "O -0.763 2.094 -2.085", "O 0.959 1.290 0.249", "Si 2.552 -0.125 -2.282", "O -1.567 -0.332 2.452", "O -1.339 -2.372 0.945", "O 0.873 0.285 2.798", "O -1.811 1.342 0.432", "H 0.006 -1.058 -1.718", "H -0.094 1.992 -2.783", "H 1.701 0.976 -0.355", "H 1.785 -1.341 -2.807", "H 3.846 -0.846 -1.938", "H 2.963 0.450 -3.628", "H -0.586 -0.099 2.697", "H -2.161 -2.858 0.778", "H -1.142 -1.882 0.109", "H -1.522 -1.216 1.916", "H 1.014 0.693 1.907", "H 1.024 0.995 3.442", "H -1.805 0.357 1.756", "H -2.690 1.402 0.021"]}, "run_times": ["search by a learned potential (OrbMol-v2) plus a model of solvation, 3 runs (11 to 23 atoms): 84 to 1,377 s each on 16 vCPUs (AMD EPYC).", "convergence of saddles, with the descents to their ends, by B3LYP-D4 in C-PCM water, in PySCF, 10 runs (23 atoms): 87 to 1,167 s each on 8 vCPUs (AMD EPYC).", "relaxation of the lowest candidates by B3LYP-D4 in C-PCM water, in PySCF, 4 runs (23 atoms): 290 to 438 s each on 8 vCPUs (AMD EPYC, Intel Xeon).", "vibrations by B3LYP-D4 in C-PCM water, in PySCF, 8 runs (23 atoms): 462 to 690 s each on 16 vCPUs (AMD EPYC, Intel Xeon).", "relaxation of the lowest candidates by B3LYP-D4 in C-PCM water, in PySCF, 5 runs (3 to 12 atoms): 15 to 133 s each on 4 vCPUs (AMD EPYC, Intel Xeon).", "vibrations by B3LYP-D4 in C-PCM water, in PySCF, 5 runs (3 to 12 atoms): 7 to 236 s each on 4 vCPUs (AMD EPYC, Intel Xeon).", "search by a learned potential (OrbMol-v2) plus a model of solvation, 3 runs (3 to 9 atoms): 10 to 198 s each on 4 vCPUs (AMD EPYC, Intel Xeon).", "def2-TZVPD single points in PySCF, in four functionals in SMD water, and in ωB97M-V also in C-PCM and a vacuum, 13 runs (3 to 23 atoms): 18 to 770 s each on 4 vCPUs (AMD EPYC, Intel Xeon)."]}